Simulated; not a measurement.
{"formula": "WFeSn", "space_group": "F-43m", "property": "spin–orbit splittings at the band edges", "method": {"name": "r²SCAN with spin–orbit coupling", "program": "dft", "known_error": "In our tests on 11 semiconductors with no atom heavier than tellurium, r²SCAN's split-off energies were typically 5% under the measured ones (in Carrier and Wei, arXiv:cond-mat/0403409), while its gaps are usually too narrow, and its spin splittings have had only one test against measurement (Sakano et al., arXiv:1205.3005)."}, "notes": ["The bands, and so the gap, were made self-consistent with spin–orbit coupling, with no atom moved.", "The remaining notes are on the crystal's structure and ground state.", "In an intermetallic compound, boride, carbide or silicide of a transition metal, the gap in r²SCAN can be too wide as well as too narrow."], "caution": "Some of these results are doubtful; see the notes after them.", "structure": {"cell": {"a": 5.844}, "sites": [["W", "4a", 0, 0, 0], ["Fe", "4c", 0.25, 0.25, 0.25], ["Sn", "4b", 0.5, 0.5, 0.5]], "relaxed_in": "r²SCAN", "starting_structure": "a calculated one from the Open Quantum Materials Database"}, "values": {"r²SCAN_gap_without_the_coupling_eV": 0.4, "r²SCAN_gap_with_the_coupling_eV": 0.4, "valence_top_at": "L", "conduction_bottom_at": "X", "valence_spin_splitting_meV": 0, "valence_spin_splitting_coefficient_α_eV_Å": 0.08, "conduction_spin_splitting_meV": 0, "conduction_spin_splitting_coefficient_α_eV_Å": 0.13}, "ground_state": {"method": "r²SCAN", "program": "dft", "energy_above_hull_meV_per_atom": 326, "magnetic_order": "none"}, "notes_on_the_results": {"notes": ["r²SCAN's gap with the coupling, 0.40 eV, is well under HSE06's with spin–orbit coupling, 0.82, which can make the spin splittings many times too large.", "Without the coupling, neither edge is a threefold level that lies clear of the other bands, so no split-off energy is given.", "Spins at the valence edge: the band's two branches lie within 1 meV of each other. Near L they part by 2αk, with a linear coefficient α of 0.08 eV Å across [1 1 1] and next to nothing along it. The two branches carry next to no spin.", "Spins at the conduction edge: the band's two branches lie within 1 meV of each other. Near X they part by 2αk, with a linear coefficient α of 0.13 eV Å across [1 0 0] and next to nothing along it. The spins turn the opposite way to k as k goes round the point, in Dresselhaus's pattern. Their component along any one axis makes up at most 50% of their squared length, with each direction of k weighted by its splitting squared. The points that are equivalent to it, or nearly, have other axes, and over them all the share is 33%. Rashba's pattern makes up 0% of the spins' squared length, with the same weights."]}, "run_times": {"this_property": ["r²SCAN+SOC single point with band energies (3 atoms, 7×7×7 k-mesh, with a search for the band edges over many further k-points): 13 s on 4 vCPUs (Intel Xeon)."]}}